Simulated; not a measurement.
{"material": "amorphous Si₅₅K₂₃Mg₂₂ oxide", "nominal_atomic_percent": {"K": 9.45, "Mg": 9.03, "O": 58.93, "Si": 22.59}, "how_its_cells_were_made": "The learned potential PET-MAD-S 1.6 cooled 6 melts of about 101 atoms (starting temperature 3800 to 4300 K) at 84 to 94 K/ps, with its pressure corrected to DFT's, to 45% of their starting temperature, and then to 300 K in a few ps. VASP, in r²SCAN+rVV10 without spin, then relaxed each glass's atoms and volume at 0 K. Springs kept the hot anions from pairing. So fast a quench leaves more disorder than a real glass has, and the composition may really crystallise or unmix.", "cell": "Number 3 of 6. One cell's values scatter about the glass's.", "atoms_in_the_cell": {"K": 8, "Mg": 9, "O": 57, "Si": 22}, "structure": {"method": "A learned potential's quench, last relaxed in r²SCAN+rVV10 by our DFT code.", "cubic_cell_side_angstrom": 11.269, "positions_angstrom": {"K": [[8.95, 8.81, 5.19], [9.03, 1.31, 1.62], [0.28, 2.39, 4.64], [3.56, 4.17, 9.32], [7.76, 4.95, 10.27], [5.64, 6.9, 4.5], [4.38, 1.8, 4.4], [0.58, 5.47, 11.24]], "Mg": [[2.64, 4.94, 2.87], [6.11, 4.13, 6.74], [3.34, 0.33, 9.93], [10.59, 10.86, 7.68], [2.14, 9.27, 0.95], [8.99, 4.23, 5.89], [4.94, 9.39, 7.76], [0.44, 0.2, 11.23], [4.98, 10.13, 1.2]], "O": [[3.23, 6.09, 5.7], [7.63, 7.24, 8.68], [4.23, 6.13, 11.1], [1.66, 10.99, 4.25], [7.83, 10.19, 9.88], [4.32, 5.8, 2.54], [10.94, 2.09, 0.06], [10.41, 6.51, 2.59], [2.22, 3.91, 1.27], [4.35, 3.66, 6.31], [8.94, 2.93, 4.27], [9.35, 2.72, 9.33], [7.75, 3.22, 7.33], [5.71, 7.82, 6.87], [3.97, 8.71, 0.33], [3.41, 10.54, 2.26], [4.33, 2.37, 1.65], [0.81, 8.59, 8.22], [5.24, 7.86, 9.35], [1.68, 10.03, 10.4], [1.16, 7.69, 1.42], [8.8, 0.66, 7.68], [3.21, 10.01, 8.4], [6.34, 10.61, 7.59], [8.24, 4.91, 2.65], [6.33, 9.37, 2.32], [6.35, 6.93, 1.14], [1.97, 4.22, 7.12], [8.3, 8.58, 0.71], [5.86, 5.41, 8.22], [2.27, 8.64, 5.26], [6.68, 2.78, 2.74], [2.11, 1.64, 2.64], [1.56, 6.55, 3.71], [4.57, 1.91, 9.46], [5.22, 11.14, 10.8], [2.67, 7.64, 9.62], [11.25, 10.13, 6.03], [0.02, 0.81, 9.04], [7.11, 1.27, 9.18], [0.74, 6.81, 6.17], [0.6, 3.43, 9.19], [9.94, 10.63, 0.13], [6.87, 4.37, 4.94], [8.02, 7.49, 3.09], [9.7, 8.38, 9.88], [0.5, 5.85, 8.54], [2.39, 1.39, 0.03], [0.92, 10.69, 1.71], [9.91, 7.31, 7.48], [5.84, 4.43, 0.81], [8.8, 9.56, 7.71], [10.62, 3.94, 6.85], [2.45, 3.89, 4.48], [9.19, 5.98, 4.93], [0.13, 8.73, 3.79], [6.54, 2.07, 0.21]], "Si": [[0.98, 9.66, 4.89], [8.99, 9.53, 10.86], [2.04, 0.01, 2.67], [4.07, 7.61, 10.47], [3.03, 4.4, 5.88], [5.13, 5.86, 1.19], [8.99, 6.18, 3.37], [0.23, 7.17, 7.64], [0.52, 4.32, 7.83], [6.08, 6.99, 8.18], [7.22, 8.16, 1.82], [0.46, 7.45, 2.8], [2.68, 2.37, 1.26], [8.26, 2.1, 8.32], [7.67, 3.72, 3.69], [8.95, 8.12, 8.48], [2.01, 7.03, 5.23], [2.08, 9.11, 9.14], [7.71, 10.76, 8.34], [10.89, 2.21, 9.75], [5.8, 1.26, 10.22], [5.81, 2.92, 1.37]]}}, "density": {"method": "The volume that VASP's r²SCAN+rVV10 gave after the learned potential's quench.", "known_error": "It was 4% from the measured density (root mean square) in 45 oxide glasses and dense films.", "g_per_cm3": 2.39}, "thermal_conductivity": {"method": "Calculated by the harmonic theory of Allen and Feldman, in r²SCAN+rVV10 without spin, by our plane-wave PAW DFT code. That relaxed the cell's atoms again at its volume, to 0.003 eV/Å, and found its force constants by perturbation theory, at 500 eV and Γ. They were interpolated to 4×4×4 wavevectors, with the long-ranged forces of the Born charges. A mode's diffusivity sums its couplings to the others by the heat flux, and we gave that sum's delta function a Gaussian's standard deviation of 1.4 meV, which is four spacings of the lower half of the modes. The modes have Bose–Einstein statistics, and the structure is frozen at every temperature. Anharmonicity, the long free paths of sound waves, any electrons' heat and a film's interfaces are left out.", "known_error": "It usually reads low, and it failed its check on films. For about 55 bulk oxide glasses at room temperature, it gave a median 0.8 of the measured value, and 0.65 to 1.1 for eight in ten. About a quarter of those were measured as diffusivities, which we multiplied by our own heat capacities. For 19 oxide and nitride films the median was 0.8 too, but that range was 0.5 to 1.6, and it predicted the changes between one laboratory's films no better than assuming none. In–Zn and In–Ga–Zn oxides read 0.45 to 0.75, and no oxide of Hf or Zr could be checked. Other temperatures are nearly unchecked, and the cold values can be much lower still, as Si₃N₄'s was at 100 K.", "at_300_k_w_per_m_k": 0.749, "along_x_y_and_z_at_300_k_w_per_m_k": [0.817, 0.745, 0.684], "by_temperature_w_per_m_k": {"100 K": 0.392, "150 K": 0.536, "200 K": 0.632, "250 K": 0.7, "300 K": 0.749, "400 K": 0.815, "500 K": 0.855, "600 K": 0.882}}, "dielectric_response": {"method": "Perturbation theory in r²SCAN+rVV10 by our DFT code, on a shifted 2×2×2 mesh, with the ions' part from the harmonic modes at Γ. One soft mode can dominate that part in a cell.", "known_error": "These weren't themselves checked against measurements. In 356 oxide cells both constants were a median 2% above those of a method in VASP, whose static constant erred by about 25% against measured oxides. That one was 1.6 to 1.8 times too high for five of nine films with much La or Zr, and only 0.4 to 0.6 of the four highest measured constants, those of Nb₂O₅, SrTa₂O₆, LaLuO₃ and a bismuth borate.", "electronic_dielectric_constant": 2.27, "static_dielectric_constant": 6.45, "mean_born_charges_e": {"K": 1.19, "Mg": 1.93, "O": -1.62, "Si": 2.99}}, "run_times": ["r²SCAN+rVV10 relaxation, perturbation theory with a field and Allen–Feldman sums in our DFT code (96 atoms): 410 s on 16 vCPUs (AMD EPYC)."]}